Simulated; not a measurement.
{"formula": "MnCl2", "space_group": "R-3m", "property": "lattice thermal conductivity", "of": {"temperature_K": 600}, "method": {"name": "the phonons' Boltzmann equation with three-phonon, four-phonon and isotope scattering but none by spins, and wave-like tunnelling between branches, on forces from r²SCAN+U+rVV10", "program": "The DFT code, phono3py 4.13 and FourPhonon 1.3, with our own scripts for the force constants", "known_error": "In our tests near 300 K, some in PBEsol, crystals that were too anharmonic for this method or had imaginary modes came out at 0.3 to 4 times the measured value."}, "notes": ["The forces are those of the antiferromagnetic state that was calculated, at 0 K. Heat that the spins carry is left out, and so is their scattering of phonons. That scattering would lower the lattice's part, above all where the spins are disordered. In our test at 300 K, MnF₂, MnO and MnTe, and NiO and Fe₂O₃ with a U, came out at 0.7 to 1.4 times their measured conductivities, but Cr₂O₃ at 3.4 times.", "Wavevectors q are in the reciprocal axes of the conventional cell.", "The remaining notes are on the crystal's structure and ground state.", "In our tests on five chlorides and bromides, the gap in r²SCAN with a U was up to 1.5 eV too narrow.", "r²SCAN+U+rVV10 can choose the wrong magnetic order, or give one to a crystal that really has none."], "caution": "Some of these results are doubtful; see the notes after them.", "values": {"conductivity_W_per_m_K": null}, "structure": {"cell": {"a": 3.692, "c": 17.423}, "sites": [["Mn", "3a", 0, 0, 0], ["Cl", "6c", 0, 0, 0.2536]], "relaxed_in": "r²SCAN+U+rVV10 (U = 1.7 eV on Mn)", "starting_structure": "a calculated one from the Materials Project"}, "ground_state": {"method": "r²SCAN+U+rVV10", "program": "dft", "energy_above_hull_meV_per_atom": 0, "magnetic_order": "antiferromagnetic"}, "notes_on_the_results": {"notes": ["The conductivity isn't settled, since in displacements as large as thermal motion's at 600 K the cubic forces are 30.5% of the harmonic ones, and we trust force constants of the lattice at rest only up to 30%. Its phonons' widths are on average 7.5% of their frequencies. The fitted force constants give no imaginary phonon.", "The solution itself came to 1.93 W/(m K), as a mean over directions. That and the figures below may be far off, and count as no values. In our tests, crystals that were too anharmonic mostly came out at 0.4 to 0.9 times their measured conductivities, but CuI at 4 times. The force constants were fitted to the forces in 92 randomly displaced supercells, with Born charges found by perturbation theory with PBEsol+U, on the crystal as relaxed in that, with a U of 3.9 eV on Mn.", "By direction, the solution came to 2.62 W/(m K) in the plane of a and b, and 0.55 along c. Across weak bonds the value is the least sure: in three layered crystals, other random supercells moved it by 11 to 24%, and the ratio of the best direction to the worst by up to 37%.", "The heat capacity is 1.78 MJ/(m³ K). In displacements as large as classical thermal motion's, the cubic forces are 30% of the harmonic ones. The strongest bonds set that figure, which says little of a loosely held atom. Over all the modes, most of which carry little heat, the phonons' widths are on average 7.5% of their frequencies. Four-phonon collisions make 19% of the scattering of those that carry the heat.", "Half of the heat is carried by phonons below 58 cm⁻¹, and nine tenths below 139, in a spectrum that reaches 292. Half is carried by free paths of over 6.5 nm, in modes that hold 3.2% of the heat capacity. Half is carried by phonons that are faster than 2.5 km/s, and half by those that live longer than 2.3 ps. These medians follow whichever modes still carry the heat, so more scattering can raise them. Those figures are of the mean over directions. In the worst one, half of the heat is carried by modes that hold 0.21% of the heat capacity, and the carriers' velocities have a median component that way of 1.5 km/s, and their lifetimes a median of 8.3 ps. In the best, those are 2.1%, 2.2 km/s and 2.0 ps.", "By frequency, in steps of 20 cm⁻¹ from zero, the shares of the heat are 10, 22, 19, 13, 10, 11, 6, 2, 2 and 1%, with 4% above 200. By branch, counted from the lowest at each wavevector, the first 6 carry 17, 34, 39, 2, 3 and 1%, and the other 3 together 4%.", "These are the 8 modes with the largest shares of the heat on this mesh of 5,415 wavevectors, each with its number of equivalent wavevectors, its frequency, speed and lifetime, and their joint share: branch 3 at q = (1/19, 0, 0), ×6, 26 cm⁻¹, 4.7 km/s, 17 ps, 3.1%; branch 2 at q = (1/19, 0, 0), ×6, 15 cm⁻¹, 2.7 km/s, 38 ps, 2.3%; branch 3 at q = (0, 1/19, 1/5), ×6, 27 cm⁻¹, 4.6 km/s, 15 ps, 2.0%; branch 3 at q = (1/19, 0, 1/5), ×6, 27 cm⁻¹, 4.5 km/s, 13 ps, 1.8%; branch 2 at q = (1/19, 0, 1/5), ×6, 17 cm⁻¹, 2.6 km/s, 30 ps, 1.4%; branch 3 at q = (1/19, 1/19, 1/5), ×12, 45 cm⁻¹, 4.5 km/s, 6.4 ps, 1.3%; branch 2 at q = (0, 1/19, 1/5), ×6, 16 cm⁻¹, 2.6 km/s, 27 ps, 1.2%; branch 3 at q = (0, 0, 1/5), ×2, 11 cm⁻¹, 2.8 km/s, 77 ps, 1.1%. The modes nearest Γ also stand for the longer waves that the mesh misses, so their shares, and those of the lowest frequencies, depend on the mesh. The four-phonon rates are sampled at random, so the lifetime and share of a mode that is scattered mostly that way can be far off.", "It would be 25% higher without four-phonon scattering, the same with one isotope of each element, and 4% lower by relaxation times, which treat every collision as resisting the flow. Tunnelling between modes gives 10% of it, or 0.18 W/(m K), which is left out of the shares of the heat above. Our own correction for the longest sound waves, which phono3py's mesh samples poorly, gives 6% of the conductivity. In grains of 100 nm, whose walls scatter every phonon, it is 1.68 W/(m K), or 87% as much. That includes 0.18 W/(m K) of tunnelling, which was calculated again with the walls' scattering added to the modes' widths. Of the heat in those grains, tunnelling aside, half is carried below 68 cm⁻¹ and nine tenths below 151, and the lowest three branches carry 89%. With tunnelling, the conductivity within such a grain is 2.30 W/(m K) along a, 2.30 along b and 0.44 along c. Tunnelling isn't calculated again for the mean values without four-phonon scattering and with one isotope of each element, but is held at 0.18 W/(m K).", "By the fitted force constants, the lowest optical mode at Γ is 148 cm⁻¹, moving the atoms mostly perpendicular to c, with 100% of its kinetic energy on Cl; and the lowest mode of the waves that double the cell, at q = (0, 0, 3/2), is 27 cm⁻¹, moving the atoms mostly perpendicular to c, with 54% of its kinetic energy on Cl and 46% on Mn. Under 40 cm⁻¹ the fit can be off by tens of cm⁻¹, and can hide a weak instability. A mode can be low because its atoms are heavy, so these shares needn't show which atom is held most loosely.", "At 600 K its phonons are strongly damped. Heat then also shifts their frequencies, which is left out, and can change the value by a third or more.", "A separate calculation of its harmonic spectrum, by frozen waves, found no imaginary mode at its own wavevectors."]}, "run_times": {"this_property": ["Drawing of randomly displaced supercells: 1 s on 4 vCPUs (AMD EPYC).", "r²SCAN+U+rVV10 single point, 86 runs (spin-polarised): from 7 s (18 atoms, 4 k-points) to 25 s (30 atoms, 4 k-points) on 4 vCPUs (AMD EPYC), summing to 25 min.", "r²SCAN+U+rVV10 single point, 10 runs (spin-polarised): from 7 s (18 atoms, 18 k-points) to 14 s (30 atoms, 12 k-points) on 16 vCPUs (AMD EPYC), summing to 96 s.", "PBEsol+U single point (6 atoms, 100 k-points, spin-polarised): 5 s on 4 vCPUs (AMD EPYC).", "PBEsol+U relaxation, 3 runs (6 atoms, spin-polarised): from 4 s (100 k-points, 2 steps) to 8 s (100 k-points, 7 steps) on 4 vCPUs (AMD EPYC), summing to 18 s.", "PBEsol+U single point with band energies, 2 runs (6 atoms, 256 k-points, spin-polarised): 6 s (bands at 15 k-points) and 10 s (bands at 59 k-points) on 4 vCPUs (AMD EPYC).", "PBEsol+U DFPT permittivity and Born charges with their ground state (6 atoms, 100 k-points, further k-points of its own for the field's response, spin-polarised): 18 s on 4 vCPUs (AMD EPYC).", "phono3py and FourPhonon, phonon Boltzmann transport with three-phonon scattering and randomly sampled four-phonon processes, after a fit of force constants to given forces (3 atoms, 5,415 three-phonon q-points): 3.6 min on 16 vCPUs (AMD EPYC).", "Together these used 3.2 vCPU-hours."]}}